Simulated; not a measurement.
{"formula": "La2AuGaTe5", "space_group": "Cmc2_1", "property": "relaxed structure and formation energy", "method": {"name": "r²SCAN+rVV10", "program": "dft"}, "notes": ["A learned potential took the relaxation's first steps, and DFT finished it. No distortion of lower symmetry was looked for, except any that an order of spins or orbitals brings, so the crystal may be unstable against one.", "The values with spin–orbit coupling rest on a further run, with no atom moved. All the others leave it out.", "The hull is built from a list of measured and predicted phases of these elements, in the same method. Most of those were relaxed by a learned potential and then loosely by DFT, which in a few left the potential's cell as it was.", "In our tests the cohesive energies of 22 transition metals missed by 0.4 eV per atom on average, and a compound carries its elements' errors in proportion.", "A label such as La1 counts that element's sites, in the structure's order.", "Our list of phases has no other structure of this formula, so none was compared.", "Its band edges weren't searched for again with spin–orbit coupling, so its gap with that may be too wide. Its two gaps alone don't show whether spin–orbit coupling has inverted the bands.", "Without spin–orbit coupling, a narrow gap in r²SCAN+rVV10 of a compound of Sb, Te, Hg or Tl can be too wide as well as too narrow.", "With spin–orbit coupling a gap in r²SCAN+rVV10 is usually too narrow, unless the bands are inverted, so it needn't be nearer the real one than the gap without."], "caution": "Some of these results are doubtful; see the notes after them.", "structure": {"cell": {"a": 4.426, "b": 19.579, "c": 12.845}, "sites": [["La", "4a", 0, 0.114, 0], ["La", "4a", 0, 0.1289, 0.3815], ["Au", "4a", 0, 0.2633, 0.5604], ["Ga", "4a", 0, 0.4201, 0.2217], ["Te", "4a", 0, 0.0428, 0.616], ["Te", "4a", 0, 0.3102, 0.0372], ["Te", "4a", 0, 0.3103, 0.3393], ["Te", "4a", 0, 0.3696, 0.689], ["Te", "4a", 0, 0.4986, 0.3962]], "relaxed_in": "r²SCAN+rVV10", "before_relaxation": {"source": "a calculated one from the Alexandria database", "space_group": "Cmc2_1", "cell": {"a": 4.46, "b": 19.744, "c": 12.974}, "sites": [["La", "4a", 0, 0.1128, 0], ["La", "4a", 0, 0.1298, 0.381], ["Au", "4a", 0, 0.2648, 0.5586], ["Ga", "4a", 0, 0.4209, 0.2194], ["Te", "4a", 0, 0.0428, 0.6107], ["Te", "4a", 0, 0.3112, 0.0376], ["Te", "4a", 0, 0.3119, 0.3417], ["Te", "4a", 0, 0.3712, 0.6885], ["Te", "4a", 0, 0.4998, 0.3954]]}}, "values": {"formation_energy_eV_per_atom": -1.113, "energy_above_hull_meV_per_atom": 74, "cohesive_energy_eV_per_atom": 4.2, "band_gap_eV": 0.21, "gap_is_direct": false, "least_direct_gap_eV": 0.23, "density_g_per_cm3": 7.06, "volume_Å3_per_atom": 30.92, "magnetic_order": "none", "formation_energy_with_spin_orbit_eV_per_atom": -1.107, "band_gap_with_spin_orbit_eV": 0.07, "least_direct_gap_with_spin_orbit_eV": 0.07, "dimensions_of_bonding": 3, "is_polar": true, "nearest_neighbours_Å": {"Ga–Te": 2.63, "Au–Te": 2.66, "La–Te": 3.21}, "neighbours": {"La1": "8 Te (7 at 3.30 to 3.41 and 1 at 3.87 Å) and 2 Au at 3.36 Å", "La2": "8 Te at 3.21 to 3.59 Å and 1 Au at 3.50 Å", "Au": "4 Te (3 at 2.66 and 1 at 2.99 Å) and 3 La (2 at 3.36 and 1 at 3.50 Å) [AuTe₄, with angles of 93, 110, 113 and 120°]", "Ga": "5 Te (4 at 2.63 to 2.72 and 1 at 3.20 Å)", "Te1": "2 Ga at 2.70 Å (110° apart) and 2 La at 3.41 and 3.45 Å", "Te2": "2 Au at 2.66 Å (113° apart), 1 Ga at 3.20 Å and 3 La (2 at 3.21 and 1 at 3.87 Å)", "Te3": "1 Ga at 2.63 Å, 1 Au at 2.99 Å (Ga–Te–Au 143°) and 3 La (2 at 3.37 and 1 at 3.59 Å)", "Te4": "1 Au at 2.66 Å and 4 La (2 at 3.30 and 2 at 3.32 Å)", "Te5": "1 Ga at 2.72 Å and 4 La (2 at 3.38 and 2 at 3.40 Å)"}, "lowest_mixture_of_other_formulas": [{"formula": "LaTe2", "space_group": "P4bm", "share_of_atoms": 0.667, "formation_energy_eV_per_atom": -1.642, "structure_is_from": "the Materials Project"}, {"formula": "GaTe", "space_group": "C2/m", "share_of_atoms": 0.222, "formation_energy_eV_per_atom": -0.416, "structure_is_from": "the Materials Project"}, {"formula": "Au", "share_of_atoms": 0.111}], "energy_above_that_mixture_meV_per_atom": 74}, "notes_on_the_results": {"notes": ["With a gap as narrow as this crystal's, r²SCAN+rVV10 can put the wrong valley lowest, as it does in Ge.", "Through its 8 Te, La1 shares faces with 3 La and 2 Au, edges with 3 La and 2 Ga, and corners with 4 La and 3 Ga. Through its 8 Te, La2 shares faces with 3 La and 1 Au, edges with 3 La and 2 Ga, and corners with 4 La, 4 Au and 3 Ga. Through its 4 Te, Au shares faces with 3 La, and corners with 4 La, 2 Au (Au–Te–Au 113°) and 3 Ga. Through its 5 Te, Ga shares edges with 4 La, and corners with 6 La, 3 Au and 2 Ga (Ga–Te–Ga 110°).", "The formation energy is relative to double hcp La, fcc Au, α-Ga and trigonal Te.", "No moments survive from a start with parallel spins.", "The band gap is indirect, from a point near k = (0.07, 0, 0) to Γ. At their nearest, the two edges' k-points lie 0.10 Å⁻¹ apart. The least direct gap lies at Γ. Here k is in the reciprocal axes of the conventional cell."], "on_the_method": {"known_error": "On compounds with a large volume per atom in our tests, it missed measured formation enthalpies by 0.06 eV per atom and volumes by 1.7% on average. Its competing phases and elements may have used any of our builds. Put on one zero, their energies agreed within 0.13 meV per atom in nine of ten, but about one magnetic run in fifty ended in another state."}}, "run_times": {"relaxation_and_ground_state": ["The learned potential PET-MAD, first guess at the structure, which DFT may not use (18 atoms): 19 s on 4 vCPUs (AMD EPYC).", "r²SCAN+rVV10 single point, 4 runs (18 atoms): from 22 s (24 k-points, light settings) to 50 s (20 k-points, spin-polarised) on 4 vCPUs (AMD EPYC), summing to 2.5 min.", "r²SCAN+rVV10 single point (18 atoms, 80 k-points): 20 s on 16 vCPUs (AMD EPYC).", "r²SCAN+rVV10 relaxation (18 atoms, 40 k-points, 8 steps): 41 s on 16 vCPUs (AMD EPYC).", "r²SCAN+rVV10 single point with band energies, 2 runs (18 atoms, 80 k-points): 23 s (bands at 11 k-points) and 45 s (bands at 69 k-points) on 16 vCPUs (AMD EPYC).", "r²SCAN+rVV10+SOC single point with band energies (18 atoms, 24 k-points, bands at 12 k-points): 53 s on 16 vCPUs (AMD EPYC).", "Together these used 60 vCPU-minutes."]}}